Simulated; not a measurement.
{"step": "CCO* → CO* + C*", "face": "Ru(10-11)", "about": "Part of a network of reactions for the thermal atomic layer deposition of Ru on itself. The slab was cut from the crystal at rev-vdW-DF2's lattice (a = 2.711, c = 4.276 Å), and is 6.5 Å thick, with its lowest 50% of atoms held. In rev-vdW-DF2 its surface energy is 10% above that of the lowest face that was tried, (0001). In rev-vdW-DF2's tests of this slab with Cl, CO and an adatom, a finer k-mesh than the energies' moved an energy of adsorption by up to 0.02 eV (1.0%), a wider cell (where the site was the same) by 0.008 eV (0.4%), and more held layers by 0.09 eV (4.8%), where the percentages are of those energies' mean size.", "method": "Plane-wave PAW DFT in our DFT code. rev-vdW-DF2 made the structures and vibrations, from starts that learned potentials proposed, and r²SCAN+rVV10, optB88-vdW and RPBE are single points on those structures. optB88-vdW is close kin to rev-vdW-DF2, so their agreement shows little, and RPBE has no dispersion, so it binds large fragments too weakly. A star marks what is adsorbed. Each fragment is alone in its cell on a clean face, where a film that grows is crowded and rough. Energies are electronic, with no zero-point energy unless they say so. The slab is Ru56, with its lowest 28 atoms held, in a cell of 0.93 nm² by 22.5 Å, with a dipole correction. Its k-mesh is 2×2 shifted for structures and 3×3 for energies, which are extrapolated from a Gaussian smearing of 0.2 eV. Each energy had a search for lower electronic states. rev-vdW-DF2's also tested for a magnet, and the other methods have spin only where it found one. Wavenumbers are with the slab held still, so by the reduced mass the stretch of a bond to one of its atoms is too low, by up to about half where that atom is much the lighter. Reactants and products are each at their lowest found, and apart, from runs that aren't among those timed here. Atoms count as bonded within 1.22 times the sum of their covalent radii plus 0.1 Å, and hollows of different stacking aren't told apart.", "search": "The learned potential PET-MAD began 18 scans and 40 guesses with the bonds half made, and refined the lowest, which it also tried at 24 other places. Another learned potential climbed from 32 copies of the lowest tops. DFT tried 3 of the lowest paths, and a lower one may exist. Moves between sites and conformers are taken to be faster than the step. One calculator jumped between all these structures, which is the likely cause of any warning on its trajectory's energy.", "known_errors": ["Against 15 barriers of small molecules on Ru, Rh, Ir and NiAl, derived from measurements (three are those of functionals that match molecular beams, one of them RPBE), the mean absolute error was 0.41 eV (46% of the mean size) in rev-vdW-DF2, 0.50 (55%) in r²SCAN+rVV10, 0.35 (39%) in optB88-vdW and 0.16 (18%) in RPBE. On average rev-vdW-DF2 put the 7 from the gas 0.56 eV (77%) too low, the 5 splittings on the surface 0.29 eV (31%) too low and the 3 recombinations 0.28 eV (22%) too high. In rev-vdW-DF2, 29 differences between them of over 0.2 eV (0.87 on average) were 58% off, and 86% had the right sign. So rev-vdW-DF2 missed our pass mark (0.2 eV and 25%, with differences under 50% off and 85% right in sign). RPBE met it. Trends between faces are barely tested. No measured case had a halogen, a precursor or a large ligand, or was on Mo or a silicide.", "No measured case had B, Si, P, a bare cluster or a C–C scission, and the error in an energy of formation grows with each atom.", "A random 162 steps were searched again on PET-MAD alone, about three times as hard and from another seed. In rev-vdW-DF2 its top was over 0.1 eV lower (about 14% of a typical barrier) in 24, and that much higher in 11. Only 10 of the lower ones were converged saddles that lead to the products, and those were at most 0.5 eV lower.", "As a test of the program alone, VASP made r²SCAN+rVV10 single points on the same structures for 1099 steps of smaller fragments without spin. Its barriers differed from our DFT code's by a mean 0.004 eV (0.6% of their mean size), and by at most 0.03."], "outcome": "The top is a saddle that was converged on DFT's forces, with a negative curvature along its mode. DFT relaxations from its two sides gave the structures before and after it. Those could stop at 0.05 eV/Å, so either may be a shelf and no true minimum.", "top_above_the_reactants_eV": {"rev-vdW-DF2": 0.49, "r²SCAN+rVV10": 0.44, "optB88-vdW": 0.61, "RPBE": 0.59, "range": "0.17 eV, 32% of their mean size (0.17 eV without RPBE)"}, "reaction_energy_eV": {"rev-vdW-DF2": -0.98, "r²SCAN+rVV10": -1.14, "optB88-vdW": -0.84, "RPBE": -0.78, "range": "0.36 eV, 39% of their mean size (0.30 eV without RPBE)", "signs": "agree"}, "rates": {"about": "By transition-state theory, at kT/h over the highest in free energy of the top and the two sides, with no tunnelling, diffusion or count of equivalent paths. Where two fragments meet, a constant is per site, and is to be multiplied by both coverages. The adsorbate's atoms vibrate harmonically on a rigid slab, with imaginary modes and those under 50 cm⁻¹ raised to that, which understates the entropy of what is loosely bound.", "°C": [200, 300, 400], "forward": {"rev-vdW-DF2_zero_point_change_to_the_top_eV": -0.09, "rev-vdW-DF2_prefactor_over_the_top_at_300_°C_per_s": "2.4e+12", "log10_rate_constant_per_s": {"rev-vdW-DF2": [8.1, 8.9, 9.5], "r²SCAN+rVV10": [8.6, 9.3, 9.8], "optB88-vdW": [6.8, 7.8, 8.6], "RPBE": [7.0, 8.0, 8.7], "range": [1.8, 1.5, 1.2], "range_without_RPBE": [1.8, 1.5, 1.2]}}, "backward": {"rev-vdW-DF2_zero_point_change_to_the_top_eV": -0.02, "rev-vdW-DF2_prefactor_over_the_top_at_300_°C_per_s": "7.3e+12", "log10_rate_constant_per_s": {"rev-vdW-DF2": [-2.6, 0.1, 2.0], "r²SCAN+rVV10": [-3.9, -0.9, 1.2], "optB88-vdW": [-2.5, 0.2, 2.1], "RPBE": [-1.5, 1.0, 2.8], "range": [2.4, 1.9, 1.6], "range_without_RPBE": [1.4, 1.1, 0.9]}}}, "in_rev-vdW-DF2": {"apart": {"CCO*": "C to 4 Ru", "C*": "C to 5 Ru", "CO*": "C to 4 Ru"}, "along_the_path": {"before": {"eV_against_the_top_on_the_structures_mesh": -0.51, "parting_C1–C2_Å": 1.34, "bonded": "C to 4 Ru"}, "top": {"eV_against_the_top_on_the_structures_mesh": 0.0, "parting_C1–C2_Å": 1.67, "bonded": "C to 4 Ru; C to 3 Ru"}, "after": {"eV_against_the_top_on_the_structures_mesh": -1.29, "parting_C1–C2_Å": 4.07, "bonded": "C to 5 Ru; C to 1 Ru"}}, "at_the_top": {"bonds_to_the_slab_Å": {"C1–Ru(s)": [2.08, 2.09, 2.09, 2.1], "C2–Ru(s)": [2.17, 2.17, 2.38]}, "own_bonds_Å": {"C1–C2": 1.67, "C2–O3": 1.21}, "bader_charge_e": -0.99, "bader_charges_e": {"C1": -0.63, "C2": 0.68, "O3": -1.03}, "work_function_eV": {"clean": 5.2, "with_it": 5.62}, "d_band_centre_of_the_bonded_atoms_when_clean_eV": -1.38, "largest_move_of_a_slab_atom_Å": 0.06, "wavenumbers_cm-1": "371i 115 133 282 283 419 454 517 1622", "structure_Å": "C1 0.00 0.00 0.71; C2 1.52 0.01 1.39; O3 1.83 0.01 2.56; Ru(s) 1.25 -1.38 -0.25; Ru(s) 1.24 1.40 -0.25; Ru(s) -1.42 1.38 0.04; Ru(s) -1.42 -1.37 0.05; Ru(s) 3.48 0.01 0.05"}}, "run_times": ["a search for a fragment's poses with the learned potential PET-MAD (59 atoms): 428 s on 16 vCPUs (Intel Xeon).", "a search for a step's saddles with the learned potential PET-MAD (59 atoms): 290 s on 16 vCPUs (AMD EPYC).", "rev-vdW-DF2 search for a saddle and its ends in our DFT code, with the learned potential PET-MAD choosing the steps (59 atoms): 607 s on 16 vCPUs (AMD EPYC).", "rev-vdW-DF2 relaxation of a slab in our DFT code (56 atoms): 27 s on 16 vCPUs (AMD EPYC).", "rev-vdW-DF2 single point on a slab in our DFT code, with a search for lower electronic states, 3 runs (56 to 59 atoms): 19 to 473 s each on 16 vCPUs (AMD EPYC, Intel Xeon).", "r²SCAN+rVV10 single point on a slab in our DFT code, with a search for lower electronic states, 2 runs (56 to 59 atoms): 117 to 134 s each on 16 vCPUs (AMD EPYC).", "optB88-vdW single point on a slab in our DFT code, with a search for lower electronic states, 2 runs (56 to 59 atoms): 45 to 64 s each on 16 vCPUs (AMD EPYC, Intel Xeon).", "RPBE single point on a slab in our DFT code, with a search for lower electronic states, 2 runs (56 to 59 atoms): 65 to 92 s each on 16 vCPUs (Intel Xeon).", "searches for saddles and their ends with a learned potential, and not DFT (59 atoms): 18 s on one shared H100.", "rev-vdW-DF2 force constants of an adsorbate by finite differences in our DFT code (59 atoms): 643 s on 16 vCPUs (Intel Xeon)."]}